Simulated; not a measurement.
{"formula": "GaAlO3", "space_group": "C2/m", "property": "point defect", "of": {"defect": "Cl on O's site", "site": ["O", "4i", 0.1651, 0, 0.6174]}, "method": {"name": "r²SCAN supercell at one k-point, searched from several starting structures in PBEsol, relaxed in VASP, given its energies by single points in our DFT code, corrected for its size, and set against HSE06's band edges, with VASP's changes of energy in a larger supercell of 190 atoms", "program": "VASP 6.6.1 for the supercells' structures, with our DFT code for their energies, our DFT code for the band edges and the permittivity, and pydefect 0.10.1 for the correction", "known_error": "Twenty donors' levels were 0.15 eV from measured ones on average, but the seven deeper than 0.1 eV were 0.4 off and the worst 1.4; formation energies were 0.5 eV off for Schottky and Frenkel pairs, nearly all in halides, and a like calculation of neutral oxygen vacancies was 0.8 eV off; those tests had no larger supercell. All those tests but the oxygen vacancies' had VASP's energies for the supercells, and not our DFT code's. The cells weren't relaxed again in our DFT code, which would usually change the energies only slightly."}, "notes": ["Only the nearest neighbours are listed, so longer bonds may be left out. An element's sites are numbered in the order in which the structure lists them. HSE06 often makes so wide a gap too narrow, by a few tenths of an eV or, in the widest, by over 2 eV, so levels may lie further from one edge or both than is given, and one just inside the true gap may be missed. The edges' error also passes into the formation energies of charged states, and of those with a shallow or localised carrier.", "The remaining notes are on the crystal's structure and ground state.", "The gap in r²SCAN is typically 20 to 30% too narrow, by our tests."], "caution": "Some of these results are doubtful; see the notes after them.", "values": {"host_band_gap_eV": 5.14, "stable_charges": [1, 0], "further_charges_may_be_stable": true, "transition_levels": [{"charges": "+1/0", "above_valence_band_eV": null, "below_conduction_band_eV": null}], "formation_energy_with_fermi_level_at_valence_band_top_eV": {"+1": -1.38, "0": null, "-1": 9.07}, "formation_energy_with_fermi_level_in_mid_gap_eV": 1.19, "growth_for_these_energies": {"favours_the_defect": "most", "chemical_potentials_from_elements_at_0_K_eV": {"Cl": -1.74, "O": -3.36}, "in_equilibrium_with": ["solid Ga₂O₃ from the Materials Project", "solid GaO from our own calculations", "solid GaOCl from the Materials Project"]}, "unpaired_electrons": {"+1": 0, "0": 1}}, "structure": {"cell": {"a": 12.003, "b": 2.954, "c": 5.724, "beta": 104.26}, "sites": [["Ga", "4i", 0.0915, 0, 0.2969], ["Al", "4i", 0.3399, 0, 0.1816], ["O", "4i", 0.1651, 0, 0.6174], ["O", "4i", 0.1751, 0, 0.0611], ["O", "4i", 0.4988, 0, 0.2409]], "relaxed_in": "r²SCAN", "starting_structure": "an ordered model of a disordered alloy, made by putting other elements into a structure from the Materials Project or the Crystallography Open Database and relaxing it with the learned potential PET-OMat"}, "ground_state": {"method": "r²SCAN", "program": "our DFT code", "energy_above_hull_meV_per_atom": 2, "magnetic_order": "none"}, "notes_on_the_results": {"notes": ["Charges from +1 to −1 were calculated, in a supercell of 100 atoms whose images lie 10.3 Å apart. There, at one mean-value k-point, away from Γ, VASP relaxed 35 defect structures with PBEsol, and then, with r²SCAN, the best at each charge that the defect held. A relaxation stops, often at its first step in the second functional, once it is predicted to gain under 4 meV more in the first or 8 meV in the second, and that gain is counted. One that runs out of steps may have up to 50 meV left. The size correction (after Kumagai and Oba) uses a static permittivity of 8.4 to 11.1 by axis. Each of three sites of O had its own search through the charges. The numbers here are for the site O1, on which the defect costs least in r²SCAN, to within 0.05 eV, at a charge of 0.", "Aligned by the mean electrostatic potential, HSE06's valence-band top lies 0.88 eV below r²SCAN's, and its conduction-band bottom 0.28 eV above r²SCAN's, whose gap is 3.97 eV with the supercell's settings. Unless it is said below, a deep level stays put while those edges move, so its depth changes by that edge's shift.", "The formation energies and levels are from single points in our DFT code with r²SCAN, at the same k-point, on the structures that VASP relaxed: the perfect cell's and the defect's at charges of +1 and −1, and also as the trapped electron distorts it. The elements' energies are our DFT code's too, as the chemical potentials are. The structures, the spins, the orbitals that decide which states count, the changes in the larger supercell and the relaxation that follows a capture are VASP's. So are r²SCAN's own gap and band edges above. Any other structure's energy is VASP's, plus the two codes' difference at the nearest of those charges.", "With r²SCAN, VASP also relaxed the states that are stable or nearly so in a larger supercell, of 190 atoms whose images lie 13.1 Å apart, and corrected them likewise. That changed their energies by −0.02 eV at +1 and −0.04 eV at 0 with the electron trapped. The results include those changes, while the structures, the relaxation that follows a capture and any other state's energy are the first cell's. Counting from the valence-band top, the first cell alone gave (+1/0) at 4.88 eV. Not all of that is settled.", "It isn't known whether the defect can turn negative.", "At a charge of +1, it has 2 Al at 2.32 Å, 1 Ga at 2.36 Å and 3 O at 2.78 to 2.83 Å, where O had 1 Ga at 1.83 Å, 2 Al at 1.88 Å and 1 O at 2.51 Å, and lies 0.4 Å off the site, and one Ga atom has moved 0.7 Å away from the defect's site. At a charge of 0 the defect has the localised electron. 32% of its orbital is on one Ga, with 12% on another Ga and 39% in all on five O nearby. The first Ga's 3 bonds to O, of 1.80 Å, lengthen by 0.06 Å, and its bond to Cl, of 2.36 Å, lengthens by 0.21 Å. The Ga moves 0.27 Å relative to those neighbours.", "At a charge of −1 it or the atoms near it can rearrange, but the best such structure that was found misses being stable by 0.45 eV where it comes nearest: it has 2 Al at 2.30 Å and 1 Ga at 2.74 Å, where O had 1 Ga at 1.83 Å and 2 Al at 1.88 Å, and lies 0.4 Å off the site, and one Ga atom has moved 1.2 Å away from the defect's site.", "These energies put the crystal 2 meV per atom above its competing phases of other formulas, which is within the functional's error, so it is taken as level with them, which narrows the chemical potentials' range or fixes them.", "The following capture's numbers are only for information, and aren't settled, since the energy of one of its two charges isn't. At a charge of 0 the defect can capture a hole from the valence-band top, which frees 4.87 eV. The atoms then move, by 3.4 amu^½ Å in mass-weighted distance, and give 1.79 eV to phonons, so the emission peaks at 3.08 eV. Of that relaxation, 0.33 eV is the correction for the cell's size, mostly for the ions' polarisation beyond it. The motion and its forces are only those within the cell. By the forces that set off that motion, the phonons' mean energy is 63 meV, and so the Huang–Rhys factor is 29. That makes the band 0.79 eV wide at half its height in the cold, and 0.86 eV at 300 K. The two states' parabolas cross 1.3 eV up, which is the classical barrier to capture without light. Any error in HSE06's gap passes into these energies.", "At a charge of −1 the extra electrons spread widely from each of the search's usual starting structures that settled in PBEsol, whose conduction band lies too low. So four distorted starting structures were relaxed again at a k-point where that band lies 0.82 eV higher. The lowest structure that kept those electrons localised was relaxed in r²SCAN at the usual k-point, and kept them there too.", "The levels on the other sites are only for information, and are from r²SCAN's energies in the first supercell, counted from HSE06's valence-band top. On O2 it costs 0.78 eV more in mid-gap, and has (+1/0) at 5.01 eV. On O3 it costs 0.95 eV more in mid-gap, and has (+1/0) at 4.51 eV.", "At a charge of 0 the electron is loosely trapped. In our tests such ones came out up to 1.1 eV deeper than in HSE06, so that charge's energy and levels aren't settled.", "These numbers aren't settled, and are only for information. With the Fermi level at the valence-band top, the formation energy came out at 3.49 eV at a charge of 0. A localised carrier's energy is from an orbital of the distorted cell without it, and moves with its band edge from r²SCAN to HSE06. Counted from the valence-band top, the runs put the level (+1/0) at 4.87 eV.", "Cl₂ and O₂ are taken as no richer than at 1000 K and 1 bar, and all else is at 0 K. With the Fermi level less than 1.38 eV above the valence-band top its energy is below zero, so it would form until it had pushed the Fermi level back. The supercell's shape and volume were held, and the strain around this Cl reaches its images, so the formation energies may be too high or too low."]}, "run_times": {"this_property": ["Our DFT code, r²SCAN single point, 5 runs: from 6 s (10 atoms, 96 k-points) to 19 s (100 atoms, 1 k-point, charged cell) on 4 vCPUs, summing to 72 s.", "Our DFT code, HSE06 single point with band energies (10 atoms, 80 k-points, bands at 3 k-points): 32 s on 16 vCPUs (AMD EPYC).", "Our DFT code, r²SCAN single point with band energies, 2 runs (10 atoms, 200 k-points): 6 s (bands at 20 k-points) and 9 s (bands at 4 k-points) on 4 vCPUs.", "Our DFT code, r²SCAN DFPT Γ-point phonons, permittivity and Born charges with their ground state (10 atoms, 96 k-points, further k-points of its own for the field's response): 14 s on 16 vCPUs (AMD EPYC).", "pydefect, finite-size charge corrections, 48 runs: 1 to 4 s each on 4 vCPUs, summing to 1.9 min.", "Its runs, timed or not, include those on the perfect crystal, and any on an element, but not those behind its hull of competing phases."]}}